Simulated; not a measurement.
{"formula": "Pu4MoO10", "space_group": "R-3m", "property": "effective masses", "method": {"name": "r²SCAN without spin–orbit coupling or phonons, as the bare bands' conductivity masses, averaged over each edge's carriers at 300 K", "program": "The DFT code and BoltzTraP2 26.3.1"}, "notes": ["A carrier's mass is the harmonic mean over directions.", "The distance to the next band is the least at one k-point, among the states within 0.1 eV of the edge.", "The masses are averaged over magnetic domains.", "The moments are held in their order, which a real crystal may have lost at 300 K. Another order, even of nearly the same energy, can halve or double a heavy mass.", "Values are capped at 50 mₑ. A heavier mass is only rough, and the interpolation's noise can make it far too light.", "In reality an actinide's 5f bands are much changed by spin–orbit coupling and by correlation, which are left out, so the figures for any edge that is made of them are only a rough guide.", "The remaining notes are on the crystal's structure and ground state.", "A partly filled 5f shell has several states in r²SCAN, and a calculation can end in one that is up to 0.1 eV per atom above the lowest, with another gap and another ranking of the magnetic orders.", "r²SCAN puts the filled 5f levels of plutonium too high and the empty ones too low, so the real gap may be much wider than r²SCAN's, as it was by 1.5 to 2 eV in our tests of three dioxides.", "r²SCAN can choose the wrong magnetic order, or give one to a crystal that really has none."], "caution": "Some of these results are doubtful; see the notes after them.", "values": {"electron_mass_mₑ": 13, "electron_masses_by_direction_mₑ": {"in the ab plane": 9.3, "along c": "over 50"}, "electron_density_of_states_mass_mₑ": 11, "effective_density_of_conduction_states_at_300_K_per_cm3": 9.7e+20, "distance_to_the_next_conduction_band_of_its_spin_eV": 0.0, "hole_mass_mₑ": 4.9, "hole_masses_by_direction_mₑ": {"in the ab plane": 3.3, "along c": "over 50"}, "hole_density_of_states_mass_mₑ": 4.2, "effective_density_of_valence_states_at_300_K_per_cm3": 2.1e+20, "distance_to_the_next_valence_band_of_its_spin_eV": 0.17}, "structure": {"cell": {"a": 3.756, "c": 46.005}, "sites": [["Pu", "6c", 0, 0, 0.2015], ["Pu", "6c", 0, 0, 0.3962], ["Mo", "3a", 0, 0, 0], ["O", "6c", 0, 0, 0.0447], ["O", "6c", 0, 0, 0.1489], ["O", "6c", 0, 0, 0.2532], ["O", "6c", 0, 0, 0.3454], ["O", "6c", 0, 0, 0.448]], "relaxed_in": "r²SCAN", "starting_structure": "a calculated one from the Alexandria database"}, "ground_state": {"method": "r²SCAN", "program": "dft", "energy_above_hull_meV_per_atom": 68, "magnetic_order": "antiferromagnetic"}, "notes_on_the_results": {"notes": ["Electrons: 9.28 mₑ in the ab plane and 120 along c, with a harmonic mean of 13.4. Their density-of-states mass, with all bands and valleys, is 11.4 mₑ. At the edge's own wavevector, the next band of its spin lies 0.13 eV higher. Among the states within 0.1 eV of the edge, that vertical distance falls to zero.", "Holes: 3.29 mₑ in the ab plane and 14000 along c, with a harmonic mean of 4.94. Their density-of-states mass, with all bands and valleys, is 4.16 mₑ. At the edge's own wavevector, the next band of its spin lies 0.35 eV lower. Among the states within 0.1 eV of the edge, that vertical distance falls to about 0.17 eV.", "The gap of these bands, 0.55 eV, is well under HSE06's, 1.65, but HSE06 can overstate the gaps of such compounds, so either may be the nearer.", "The real crystal may be a metal, without these band edges.", "The magnetic cell is twice as large as the crystal's primitive cell. That folds the bands, so the next band can be the same one, brought from another wavevector.", "The remaining notes are on the crystal's structure and ground state.", "The ground state's moments on plutonium are the spins alone, without the orbital moments that spin–orbit coupling brings. The real moments on plutonium, and their order, may be quite different, or they may vanish.", "In its magnetic order, a distortion strains the crystal by up to 0.2% and shifts atoms by up to 0.03 Å, which is averaged out in the structure that is given.", "A further run with spin–orbit coupling ended with markedly other moments than the ground state's, which may or may not be the coupling's doing."], "on_the_method": {"known_error": "We have no test on magnets or on bands as narrow as its electrons' and holes', whose masses depend strongly on the functional, and whose real carriers often hop as small polarons."}}, "run_times": {"this_property": ["r²SCAN single point with band energies, 5 runs (30 atoms, 100 k-points, spin-polarised): from 89 s (bands at 1 k-point) to 6.3 min (bands at 320 k-points) on 16 vCPUs (Intel Xeon), summing to 19 min.", "BoltzTraP2, band interpolation and Boltzmann transport (30 atoms, 20 bands, 251 irreducible k-points): 5 s on 4 vCPUs (AMD EPYC).", "Together these used 5.0 vCPU-hours."]}}